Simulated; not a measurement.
{"formula": "AgBr", "space_group": "Fm-3m", "property": "the optical frequencies, with the atoms that move in each", "method": {"name": "lattice dynamics at Γ, starting from the crystal as relaxed in SCAN", "program": "VASP 6.6.1", "run_in": "SCAN", "as_run": ["VASP calculated the vibrations at Γ from displacements in SCAN, for the relaxed crystal."], "in_general": "The harmonic frequencies at the zone centre of the primitive cell are calculated in the ground state's own method and magnetic order, for a metal or an insulator. They leave out the longitudinal shift, anharmonicity and the rest of the zone, so they can't show that a crystal is stable. Against 15 or more crystals' measurements, r²SCAN's and HSE06's highest frequency was typically 2 or 3% off, more if soft. Our DFT code gives the force constants, or VASP the forces on displaced atoms, from which our own scripts take them. The scripts impose the crystal's symmetry and the acoustic sum rule, and find the modes."}, "notes": ["VASP calculated the vibrations at Γ from displacements in SCAN, for the relaxed crystal."], "structure": {"cell": {"a": 5.768}, "sites": [["Ag", "4a", 0, 0, 0], ["Br", "4b", 0.5, 0.5, 0.5]], "relaxed_in": "SCAN", "starting_structure": "a measured one from the Crystallography Open Database"}, "values": {"lowest_optical_vibration_at_Γ_in_cm⁻¹": 83, "highest_vibration_at_Γ_without_the_longitudinal_shift_in_cm⁻¹": 83}, "notes_on_the_results": {"notes": ["Optical vibrations at Γ in cm⁻¹: 83 (×3). Its kinetic energy is 57% Br and 43% Ag. In a polar crystal these are the transverse frequencies.", "Each element's frequency in cm⁻¹, if one of its atoms moved in every primitive cell, all in step, with the other atoms held, as a root mean square over sites and directions: Ag 54 and Br 63. The root mean square of all the frequencies at Γ, with the three acoustic ones as zero, is 59 cm⁻¹."]}, "run_times": {"this_calculation": ["VASP, SCAN forces in one displaced cell for Γ phonons, 4 runs (2 atoms, 6×6×6 k-mesh): 25 to 28 s each on 16 vCPUs (AMD EPYC), summing to 1.7 min."]}}